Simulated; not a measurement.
{"formula": "Ca(O2)Br", "space_group": "C2/m", "property": "refractive index and optical absorption", "method": {"name": "r²SCAN by independent particles, moved to HSE06's gap, without excitons, local fields, phonons or spin–orbit coupling", "program": "dft", "known_error": "In our tests on 54 crystals with direct gaps over 1.2 eV, it missed the refractive index measured below the gap by 3% on average, while Abbe numbers were about a quarter too high, and absorption near the edge was often only half the measured."}, "notes": ["The onsets share the error of HSE06's gap. In our tests on 150 semiconductors to which it gave 1 to 4 eV, HSE06 missed the measured gap by 0.3 eV on average, and was up to about 1 eV too narrow in ionic ones.", "Coordinates of k are in the reciprocal axes of the conventional cell."], "caution": "Some of these results are doubtful; see the notes after them.", "values": {"refractive_index_at_long_wavelengths": 2.0, "electronic_permittivity": 4.1, "refractive_index_at_589_nm": 1.83, "refractive_index_at_589_nm_by_polarisation": {"at 4° from c": 1.76, "along b": 1.86, "nearly perpendicular to the bc plane": 1.87}, "birefringence_at_long_wavelengths": 0.679, "birefringence_at_589_nm": 0.112, "abbe_number": null, "onset_of_direct_absorption_at_1_per_μm_eV": 1.97, "onset_above_band_gap_eV": 0.06, "onset_of_direct_absorption_at_10_per_μm_eV": 1.97, "direct_absorption_at_589_nm_per_μm": 25, "efficiency_of_an_ideal_solar_cell_0.5_μm_thick_by_direct_absorption_percent": 20.9}, "structure": {"cell": {"a": 12.698, "b": 5.795, "c": 4.293, "beta": 91.96}, "sites": [["Ca", "4i", 0.135, 0, 0.2569], ["Br", "4i", 0.3065, 0, 0.768], ["O", "8j", 0.0447, 0.1158, 0.7194]], "relaxed_in": "r²SCAN", "starting_structure": "a calculated one from the Open Quantum Materials Database"}, "ground_state": {"method": "r²SCAN", "program": "dft", "energy_above_hull_meV_per_atom": 80, "magnetic_order": "none"}, "notes_on_the_results": {"notes": ["Every transition is moved up by 1.26 eV, which makes the least direct gap 1.97 eV, as in HSE06. The band gap in HSE06 is 1.91 eV, and without phonons nothing is absorbed between the two.", "The transition across r²SCAN's least direct gap, at the zone-boundary point k = (0, 0, 0.5), is weak: its Kane energy 2|p|²/m is 0.23 eV, as a mean over polarisations. No transition at that point up to 3.0 eV higher has a mean Kane energy of 1 eV. But absorption is strong just above that gap, so the transition across the least direct gap doesn't describe the edge.", "Some polarisation reaches 1 per μm at 1.97 eV, and at 3.35 eV all of them do, a spread of 1.38 eV. The first polarisation lies along c and the last nearly perpendicular to the bc plane, 88° apart. In between, the strongest absorption falls back to 0.76 per μm, at 2.48 eV.", "Up to 9 eV, the mean ε₂, smoothed by 0.1 eV, has 5 peaks, of which the lowest in energy and the most prominent are 6.0 at 2.0 eV, 3.8 at 3.7 eV, 2.5 at 6.4 eV and 5.3 at 8.9 eV.", "Light of 589 nm lies above the direct gap, so the index there is the real part of a complex one, which we haven't tested and which can change fast with the wavelength. The mean index doesn't rise from 656 nm to 486, where it is 2.66 and 2.14, so it has no Abbe number.", "The mean indices, the absorption, its onsets and the efficiency are from n and k averaged over the three principal polarisations, whose permittivities are the eigenvalues of the complex tensor. The electronic permittivity is the mean of those eigenvalues in the static limit, and so needn't be the mean index squared. At 589 nm the three polarisations have indices of 1.76, 1.86 and 1.87, and coefficients 4πk/λ of 74, 0.13 and 0.30 per μm. The onsets that are given for single polarisations are for linear ones, which needn't be these. Where the polarisations differ much, a real film or powder can be far from their mean, depending on its grains' size and orientation. Strong transitions at lower photon energies push at least one polarisation's ε₁ near or below zero there. Local fields and those transitions' lifetimes would move and weaken that resonance, so the values at this wavelength are only rough.", "Sunlight (AM1.5G) offers 16.7 mA/cm² above the band gap of 1.91 eV, of which a film 500 nm thick on a mirror, with no reflection at its front, absorbs 14.1 by direct transitions. With only the radiative loss of a perfect absorber with that gap, a film's efficiency would be 20.9%. That is as uncertain as the absorption near the edge.", "At photon energies where a polarisation has a negative ε₁ and an ε₂ under 0.05, it reflects light and hardly absorbs it, so its k counts as zero in the absorption, the onsets and the efficiency.", "The shift exceeds the gap that it corrects, so the strength of the absorption near the edge is uncertain. Local fields, which are strong in a molecule or a molecular ion, would lower the index most along its bonds, and can halve the birefringence.", "The remaining notes are on the crystal's structure and ground state.", "At its size, the gap in r²SCAN is typically 20 to 40% too narrow, by our tests, and can be under half the real one."]}, "run_times": {"this_property": ["HSE06 single point with band energies (8 atoms, 120 k-points, bands at 1 k-point): 19 s on 16 vCPUs (Intel Xeon 6975P-C).", "r²SCAN single point with independent-particle optics (8 atoms, 192 k-points, 48-point k-mesh for the optics, 71 bands, k·p interpolation between the k-points): 57 s on 4 vCPUs (Intel Xeon).", "r²SCAN single point with independent-particle optics (8 atoms, 192 k-points, 1 k-point for the optics, 22 empty bands): 20 s on 4 vCPUs (Intel Xeon).", "Together these used 10 vCPU-minutes."]}}